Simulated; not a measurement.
{"series": "on bare W(110): SiH₄ loses one H after another, the first as it arrives from the gas", "what_changes": "the number of ligands already lost", "about": "These values are gathered from the members' own records, and the series may have further members that aren't given here. A pair of members is compared in the methods that have both. The methods disagree on it if two put it in opposite orders, each by more than any stated margin, and it's otherwise too close to tell if one is within that margin. Signs are counted likewise. A percentage is null where the mean size is within the margin. Agreement between methods doesn't show that they're right.", "quantities": [{"quantity": "the barrier from the lowest earlier minimum on the surface to the saddle, in eV", "methods_and_checks": [{"for": ["0"], "about": "Plane-wave PAW DFT on slabs in the DFT code, with no zero-point terms. A learned potential proposed the structures, r²SCAN+rVV10 converged them, and any other method is a single point on those. This sort of step missed our check against measurements. Against 10 barriers from the gas to the dissociation of H₂, CH₄ and NH₃ on elemental metals, derived from experiments, r²SCAN+rVV10 was off by 0.34 eV on average (55% of their mean size), and too low in 9. Of 24 differences over 0.3 eV between those cases, r²SCAN+rVV10 had the right sign in 24, and was off by 0.26 eV (35%) on average. Most of the references are for a rigid face, where ours relaxes. That of H₂ on Ru is on the way in from the gas, where ours is a later saddle. No precursor was checked. RPBE has no dispersion term, so can put a state that dispersion binds, as it does a large adsorbed molecule, far too high. The methods' agreement is therefore also counted without it."}, {"for": ["1", "2"], "about": "Plane-wave PAW DFT on slabs in the DFT code, with no zero-point terms. A learned potential proposed the structures, r²SCAN+rVV10 converged them, and any other method is a single point on those. This sort of step hasn't been checked against measurements. Where 17 of our saddles' energies from the gas were set against experiments, mostly for small molecules on silicon and metals, r²SCAN+rVV10 was off by 0.38 eV on average (70% of their mean size), and too low in 16. On the same structures the error was 0.30 eV (55%) in rev-vdW-DF2, 0.28 eV (51%) in RPBE. RPBE has no dispersion term, so can put a state that dispersion binds, as it does a large adsorbed molecule, far too high. The methods' agreement is therefore also counted without it."}], "members": [{"member": "0", "r²SCAN+rVV10": 0.02, "rev-vdW-DF2": 0.02, "RPBE": 0.03}, {"member": "1", "r²SCAN+rVV10": 0.04, "rev-vdW-DF2": 0.04, "RPBE": 0.04}, {"member": "2", "r²SCAN+rVV10": 0.02, "rev-vdW-DF2": 0.03, "RPBE": 0.03}], "agreement": {"margin": 0.03, "all methods but RPBE": {"on_each_member's_sign": {"agree": 1, "disagree": 0, "too_close_to_tell": 2}, "on_each_pair's_order": {"agree": 0, "disagree": 0, "too_close_to_tell": 3}}, "all methods": {"on_each_member's_sign": {"agree": 1, "disagree": 0, "too_close_to_tell": 2}, "on_each_pair's_order": {"agree": 0, "disagree": 0, "too_close_to_tell": 3}}, "rev-vdW-DF2 against r²SCAN+rVV10": {"on_each_member's_sign": {"agree": 1, "disagree": 0, "too_close_to_tell": 2}, "on_each_pair's_order": {"agree": 0, "disagree": 0, "too_close_to_tell": 3}, "mean_difference": 0.00333, "mean_absolute_difference_as_percent_of_the_mean_size": null, "mean_absolute_difference_in_changes_between_members_as_percent_of_their_mean_size": null}, "RPBE against r²SCAN+rVV10": {"on_each_member's_sign": {"agree": 1, "disagree": 0, "too_close_to_tell": 2}, "on_each_pair's_order": {"agree": 0, "disagree": 0, "too_close_to_tell": 3}, "mean_difference": 0.00667, "mean_absolute_difference_as_percent_of_the_mean_size": null, "mean_absolute_difference_in_changes_between_members_as_percent_of_their_mean_size": null}}}, {"quantity": "the largest rise on the whole way from the reactants to the products, any desorption included, in eV", "methods_and_checks": [{"for": ["0"], "about": "Plane-wave PAW DFT on slabs in the DFT code, with no zero-point terms. A learned potential proposed the structures, r²SCAN+rVV10 converged them, and any other method is a single point on those. This sort of step missed our check against measurements. Against 10 barriers from the gas to the dissociation of H₂, CH₄ and NH₃ on elemental metals, derived from experiments, r²SCAN+rVV10 was off by 0.34 eV on average (55% of their mean size), and too low in 9. Of 24 differences over 0.3 eV between those cases, r²SCAN+rVV10 had the right sign in 24, and was off by 0.26 eV (35%) on average. Most of the references are for a rigid face, where ours relaxes. That of H₂ on Ru is on the way in from the gas, where ours is a later saddle. No precursor was checked. RPBE has no dispersion term, so can put a state that dispersion binds, as it does a large adsorbed molecule, far too high. The methods' agreement is therefore also counted without it."}, {"for": ["1", "2"], "about": "Plane-wave PAW DFT on slabs in the DFT code, with no zero-point terms. A learned potential proposed the structures, r²SCAN+rVV10 converged them, and any other method is a single point on those. This sort of step hasn't been checked against measurements. Where 17 of our saddles' energies from the gas were set against experiments, mostly for small molecules on silicon and metals, r²SCAN+rVV10 was off by 0.38 eV on average (70% of their mean size), and too low in 16. On the same structures the error was 0.30 eV (55%) in rev-vdW-DF2, 0.28 eV (51%) in RPBE. RPBE has no dispersion term, so can put a state that dispersion binds, as it does a large adsorbed molecule, far too high. The methods' agreement is therefore also counted without it."}], "members": [{"member": "0", "r²SCAN+rVV10": 0.02, "rev-vdW-DF2": 0.02, "RPBE": 0.03}, {"member": "1", "r²SCAN+rVV10": 0.04, "rev-vdW-DF2": 0.04, "RPBE": 0.04}, {"member": "2", "r²SCAN+rVV10": 0.02, "rev-vdW-DF2": 0.03, "RPBE": 0.03}], "agreement": {"margin": 0.03, "all methods but RPBE": {"on_each_member's_sign": {"agree": 1, "disagree": 0, "too_close_to_tell": 2}, "on_each_pair's_order": {"agree": 0, "disagree": 0, "too_close_to_tell": 3}}, "all methods": {"on_each_member's_sign": {"agree": 1, "disagree": 0, "too_close_to_tell": 2}, "on_each_pair's_order": {"agree": 0, "disagree": 0, "too_close_to_tell": 3}}, "rev-vdW-DF2 against r²SCAN+rVV10": {"on_each_member's_sign": {"agree": 1, "disagree": 0, "too_close_to_tell": 2}, "on_each_pair's_order": {"agree": 0, "disagree": 0, "too_close_to_tell": 3}, "mean_difference": 0.00333, "mean_absolute_difference_as_percent_of_the_mean_size": null, "mean_absolute_difference_in_changes_between_members_as_percent_of_their_mean_size": null}, "RPBE against r²SCAN+rVV10": {"on_each_member's_sign": {"agree": 1, "disagree": 0, "too_close_to_tell": 2}, "on_each_pair's_order": {"agree": 0, "disagree": 0, "too_close_to_tell": 3}, "mean_difference": 0.00667, "mean_absolute_difference_as_percent_of_the_mean_size": null, "mean_absolute_difference_in_changes_between_members_as_percent_of_their_mean_size": null}}}, {"quantity": "the reaction energy, in eV", "methods_and_checks": [{"for": ["0"], "about": "Plane-wave PAW DFT on slabs in the DFT code, with no zero-point terms. A learned potential proposed the structures, r²SCAN+rVV10 converged them, and any other method is a single point on those. This sort of step missed our check against measurements. Against 10 barriers from the gas to the dissociation of H₂, CH₄ and NH₃ on elemental metals, derived from experiments, r²SCAN+rVV10 was off by 0.34 eV on average (55% of their mean size), and too low in 9. Of 24 differences over 0.3 eV between those cases, r²SCAN+rVV10 had the right sign in 24, and was off by 0.26 eV (35%) on average. Most of the references are for a rigid face, where ours relaxes. That of H₂ on Ru is on the way in from the gas, where ours is a later saddle. No precursor was checked. RPBE has no dispersion term, so can put a state that dispersion binds, as it does a large adsorbed molecule, far too high. The methods' agreement is therefore also counted without it."}, {"for": ["1", "2"], "about": "Plane-wave PAW DFT on slabs in the DFT code, with no zero-point terms. A learned potential proposed the structures, r²SCAN+rVV10 converged them, and any other method is a single point on those. This sort of step hasn't been checked against measurements. Where 17 of our saddles' energies from the gas were set against experiments, mostly for small molecules on silicon and metals, r²SCAN+rVV10 was off by 0.38 eV on average (70% of their mean size), and too low in 16. On the same structures the error was 0.30 eV (55%) in rev-vdW-DF2, 0.28 eV (51%) in RPBE. RPBE has no dispersion term, so can put a state that dispersion binds, as it does a large adsorbed molecule, far too high. The methods' agreement is therefore also counted without it."}], "members": [{"member": "0", "r²SCAN+rVV10": -3.52, "rev-vdW-DF2": -2.99, "RPBE": -2.38}, {"member": "1", "r²SCAN+rVV10": -0.43, "rev-vdW-DF2": -0.37, "RPBE": -0.36}, {"member": "2", "r²SCAN+rVV10": -0.44, "rev-vdW-DF2": -0.38, "RPBE": -0.36}], "agreement": {"margin": 0.03, "all methods but RPBE": {"on_each_member's_sign": {"agree": 3, "disagree": 0}, "on_each_pair's_order": {"agree": 2, "disagree": 0, "too_close_to_tell": 1}}, "all methods": {"on_each_member's_sign": {"agree": 3, "disagree": 0}, "on_each_pair's_order": {"agree": 2, "disagree": 0, "too_close_to_tell": 1}}, "rev-vdW-DF2 against r²SCAN+rVV10": {"on_each_member's_sign": {"agree": 3, "disagree": 0}, "on_each_pair's_order": {"agree": 2, "disagree": 0, "too_close_to_tell": 1}, "mean_difference": 0.217, "mean_absolute_difference_as_percent_of_the_mean_size": 14.8, "mean_absolute_difference_in_changes_between_members_as_percent_of_their_mean_size": 15.2}, "RPBE against r²SCAN+rVV10": {"on_each_member's_sign": {"agree": 3, "disagree": 0}, "on_each_pair's_order": {"agree": 2, "disagree": 0, "too_close_to_tell": 1}, "mean_difference": 0.43, "mean_absolute_difference_as_percent_of_the_mean_size": 29.4, "mean_absolute_difference_in_changes_between_members_as_percent_of_their_mean_size": 34.6}}}]}